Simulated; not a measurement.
{"formula": "Mg2TaMoO6", "space_group": "R3", "property": "Raman spectrum", "method": {"name": "harmonic modes at Γ, from force constants by displacements in r²SCAN+U, and Born charges and Raman tensors by perturbation theory in PBEsol, with Placzek's formula for a powder's areas at 532 nm and 300 K, off resonance", "program": "Our DFT code, with our own scripts for the modes, their symmetries and their areas", "known_error": "In our tests on 11 magnets with a gap, ten of them with a U, half of 62 measured Raman lines were met within 1.2%, and nine in ten within 3.8%."}, "notes": ["Strongest means of largest area. Widths aren't calculated, and a narrow line may stand taller.", "At third order our DFT code takes a magnet only in a GGA without a U, whose gap is usually far too narrow, and the response may then be several times too large. So the lines' areas, the permittivity and any longitudinal frequency are unsettled, and nothing that rests on them counts as a value.", "Only a few kinds of bond are examined in naming a mode's motion, so it may also stretch others.", "Polar modes are given at their transverse frequencies, with only the Raman area that is scattered within about 15 cm⁻¹ of those. Their longitudinal and oblique waves scatter at other frequencies, and are left out of the lines, the total and the shares.", "Scattering by magnons is left out.", "The values leave out spin–orbit coupling.", "The remaining notes are on the crystal's structure and ground state.", "In r²SCAN+U, our DFT code puts Mo₂O₃, of which our lists have no measured sample, 0.2 eV per Mo below a mixture of Mo and MoO₂, with the metal at its fitted energy. VASP, whose U acts on other orbitals, puts it 0.1 eV above. So the energy of a reaction in which trivalent Mo changes its valence is unsure by a few tenths of an eV per Mo, which can bear on the energy above the hull.", "The gap in r²SCAN+U may be too narrow, but a U on Mo or W can also open a gap in a crystal that is really a metal.", "r²SCAN+U can choose the wrong magnetic order, or give one to a crystal that really has none."], "caution": "Some of these results are doubtful; see the notes after them.", "structure": {"cell": {"a": 5.223, "c": 14.1}, "sites": [["Mg", "3a", 0, 0, 0], ["Mg", "3a", 0, 0, 0.4965], ["Ta", "3a", 0, 0, 0.2049], ["Mo", "3a", 0, 0, 0.7043], ["O", "9b", 0.0284, 0.3404, 0.2725], ["O", "9b", 0.0405, 0.6694, 0.7772]], "relaxed_in": "r²SCAN+U (U = 2.7 eV on Mo)", "starting_structure": "a calculated one from the Alexandria database"}, "values": {"lines_allowed_by_symmetry": 18, "strongest_line_cm-1": null, "strongest_line_percent_of_area": null, "strongest_line_efficiency_1e-9_per_cm_per_sr": null, "total_efficiency_1e-9_per_cm_per_sr": null, "lines": [{"frequency_cm-1": 173, "symmetry": "A", "area_percent_of_strongest": null, "kinetic_energy_and_motion": "Mg 40%, Ta 34%, Mo 21%"}, {"frequency_cm-1": 206, "symmetry": "E", "area_percent_of_strongest": null, "kinetic_energy_and_motion": "Ta 40%, Mo 28%, O 17%"}, {"frequency_cm-1": 245, "symmetry": "E", "area_percent_of_strongest": null, "kinetic_energy_and_motion": "O 76%; stretches Mg–O"}, {"frequency_cm-1": 266, "symmetry": "A", "area_percent_of_strongest": null, "kinetic_energy_and_motion": "Mo 39%, Mg 31%, O 28%"}, {"frequency_cm-1": 277, "symmetry": "E", "area_percent_of_strongest": null, "kinetic_energy_and_motion": "O 89%"}, {"frequency_cm-1": 289, "symmetry": "A", "area_percent_of_strongest": null, "kinetic_energy_and_motion": "O 55%, Mg 44%; stretches Mg–O"}, {"frequency_cm-1": 300, "symmetry": "E", "area_percent_of_strongest": null, "kinetic_energy_and_motion": "Mg 55%, Mo 27%"}, {"frequency_cm-1": 337, "symmetry": "A", "area_percent_of_strongest": null, "kinetic_energy_and_motion": "Mg 54%, O 27%; stretches Mg–O"}, {"frequency_cm-1": 368, "symmetry": "E", "area_percent_of_strongest": null, "kinetic_energy_and_motion": "Mg 57%, O 29%"}, {"frequency_cm-1": 403, "symmetry": "A", "area_percent_of_strongest": null, "kinetic_energy_and_motion": "O 77%"}, {"frequency_cm-1": 426, "symmetry": "E", "area_percent_of_strongest": null, "kinetic_energy_and_motion": "O 70%, Mg 28%; stretches Mg–O"}, {"frequency_cm-1": 428, "symmetry": "A", "area_percent_of_strongest": null, "kinetic_energy_and_motion": "O 94%; stretches Mg–O"}, {"frequency_cm-1": 477, "symmetry": "E", "area_percent_of_strongest": null, "kinetic_energy_and_motion": "O 87%; stretches Mg–O and Ta–O"}, {"frequency_cm-1": 496, "symmetry": "A", "area_percent_of_strongest": null, "kinetic_energy_and_motion": "O 92%"}, {"frequency_cm-1": 556, "symmetry": "A", "area_percent_of_strongest": null, "kinetic_energy_and_motion": "O 99%; stretches Mg–O and Ta–O"}, {"frequency_cm-1": 571, "symmetry": "E", "area_percent_of_strongest": null, "kinetic_energy_and_motion": "O 97%"}, {"frequency_cm-1": 622, "symmetry": "E", "area_percent_of_strongest": null, "kinetic_energy_and_motion": "O 98%; stretches Ta–O"}, {"frequency_cm-1": 783, "symmetry": "A", "area_percent_of_strongest": null, "kinetic_energy_and_motion": "O 100%; stretches Ta–O"}], "optical_modes_by_where_symmetry_allows_them": {"Raman and infrared": "9A + 9E"}, "mean_electronic_permittivity_in_PBEsol": null}, "ground_state": {"method": "r²SCAN+U", "program": "our DFT code", "energy_above_hull_meV_per_atom": 25, "magnetic_order": "antiferromagnetic"}, "notes_on_the_results": {"notes": ["By the unsettled areas, the line of largest area, at 783 cm⁻¹ and of symmetry A, has an efficiency of 22391 × 10⁻⁹ per cm and steradian, and 61% of the area of all the transverse lines. Together, they have 36528 × 10⁻⁹ per cm and steradian.", "In the vibration at 783 cm⁻¹, with the largest move of an atom taken as 0.1 Å, the first-order changes of length include +0.08 to +0.10 Å for Ta–O (1.96 to 2.03 Å long, and changing most at 1.96), −0.05 to +0.01 Å for Mg–O (2.00 to 2.26 Å long, and changing most at 2.06) and −0.08 Å for Mo–O (2.11 to 2.16 Å long).", "For the three strongest lines by the unsettled areas, the sites with at least 15% of the kinetic energy are: O1 (56%) and O2 (43%) in the A line at 783 cm⁻¹; O1 (72%) and O2 (22%) in the A line at 428 cm⁻¹; O2 (66%) and O1 (23%) in the E line at 277 cm⁻¹. An element's sites are numbered in the structure's order.", "With a least direct gap of only 1.20 eV in PBEsol, the Raman strengths are rough, and in our test a gap of 1.2 eV gave ZnO the wrong strongest line. They grow fast as a gap narrows, so any error in the gap shows in them, and a laser of 2.33 eV that is near the real gap, or above it, gives other strengths, by resonance.", "A separate calculation of its harmonic spectrum, by frozen waves, found no imaginary mode at its own wavevectors."]}, "run_times": {"this_property": ["Our DFT code, r²SCAN+U finite-difference Γ-point phonons with their ground state (20 atoms, 49 k-points, spin-polarised): 2.8 min on 16 vCPUs (Intel Xeon).", "Our DFT code, PBEsol single point, 2 runs (20 atoms, 49 k-points, spin-polarised): 16 to 23 s each on 4 vCPUs (Intel Xeon).", "Our DFT code, PBEsol single point (20 atoms, 196 k-points, spin-polarised): 16 s on 16 vCPUs (Intel Xeon).", "Our DFT code, PBEsol DFPT Raman tensors and χ⁽²⁾ with their ground state (20 atoms, 5×5×5 k-mesh, 6×6×6 k-mesh for the field's response in a reduced basis, spin-polarised): 66 min on 16 vCPUs (Intel Xeon).", "Our DFT code, PBEsol DFPT permittivity and Born charges with their ground state (20 atoms, 49 k-points, further k-points of its own for the field's response, spin-polarised): 29 s on 16 vCPUs (Intel Xeon).", "Our DFT code, PBEsol single point with band energies, 3 runs (20 atoms, 196 k-points, spin-polarised): from 13 s (bands at 30 k-points) to 27 s (bands at 48 k-points) on 16 vCPUs (Intel Xeon), summing to 61 s.", "Together these used 19 vCPU-hours."]}}